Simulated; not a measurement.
{"formula": "Rh2GaAl", "space_group": "Pmma", "property": "relaxed structure and formation energy", "method": {"name": "r²SCAN", "program": "dft", "known_error": "On alloys and other crystals with few anions or none in our tests, it missed measured formation enthalpies by 0.05 eV per atom and volumes by 1.5% on average. Its competing phases and elements may have used any of our builds. Put on one zero, their energies agreed within 0.13 meV per atom in nine of ten, but about one magnetic run in fifty ended in another state."}, "notes": ["A learned potential took the relaxation's first steps, and DFT finished it. No distortion of lower symmetry was looked for, except any that an order of spins or orbitals brings, so the crystal may be unstable against one.", "The hull is built from a list of measured and predicted phases of these elements, in the same method. Most of those were relaxed by a learned potential and then loosely by DFT, which in a few left the potential's cell as it was.", "In our tests the cohesive energies of 22 transition metals missed by 0.4 eV per atom on average, and a compound carries its elements' errors in proportion.", "The states at the Fermi level are averaged over about 0.1 eV.", "A label such as Rh1 counts that element's sites, in the structure's order.", "The formation energy is relative to fcc Rh, α-Ga and fcc Al."], "structure": {"cell": {"a": 4.222, "b": 2.989, "c": 8.466}, "sites": [["Rh", "2e", 0.25, 0, 0.1234], ["Rh", "2e", 0.25, 0, 0.6263], ["Ga", "2f", 0.25, 0.5, 0.3727], ["Al", "2f", 0.25, 0.5, 0.8765]], "relaxed_in": "r²SCAN", "before_relaxation": {"source": "a calculated one from the Alexandria database", "space_group": "Pmma", "cell": {"a": 4.27, "b": 3.011, "c": 8.552}, "sites": [["Rh", "2e", 0.25, 0, 0.1228], ["Rh", "2e", 0.25, 0, 0.6271], ["Ga", "2f", 0.25, 0.5, 0.3728], ["Al", "2f", 0.25, 0.5, 0.8766]]}}, "values": {"formation_energy_eV_per_atom": -0.947, "energy_above_hull_meV_per_atom": 0, "cohesive_energy_eV_per_atom": 5.27, "band_gap_eV": 0.0, "states_at_fermi_level_per_eV_per_atom": 0.27, "unenhanced_sommerfeld_coefficient_mJ_per_K2_per_mol_of_atoms": 0.62, "density_g_per_cm3": 9.4, "volume_Å3_per_atom": 13.36, "magnetic_order": "none", "dimensions_of_bonding": 3, "is_polar": false, "nearest_neighbours_Å": {"Rh–Al": 2.57, "Rh–Ga": 2.59}, "neighbours": {"Rh1": "6 Al (2 at 2.57 and 4 at 2.59 Å), 2 Ga at 2.59 Å and 6 Rh (2 at 2.97 and 4 at 2.99 Å)", "Rh2": "6 Ga (4 at 2.59 and 2 at 2.62 Å), 2 Al at 2.59 Å and 6 Rh (4 at 2.99 and 2 at 3.00 Å)", "Ga": "8 Rh (6 at 2.59 and 2 at 2.62 Å), 2 Al at 2.98 Å and 4 Ga (2 at 2.99 and 2 at 3.02 Å)", "Al": "8 Rh (2 at 2.57 and 6 at 2.59 Å), 4 Al (2 at 2.97 and 2 at 2.99 Å) and 2 Ga at 2.98 Å"}, "lowest_mixture_of_other_formulas": [{"formula": "Rh3GaAl2", "space_group": "P4/mmm", "share_of_atoms": 0.75, "formation_energy_eV_per_atom": -1.02, "structure_is_from": "OQMD"}, {"formula": "RhGa", "space_group": "Pm-3m", "share_of_atoms": 0.25, "formation_energy_eV_per_atom": -0.727, "structure_is_from": "the Materials Project"}], "energy_above_that_mixture_meV_per_atom": 0}, "notes_on_the_results": {"notes": ["Another structure of this formula, one built by analogy with a form of Co₂GaAl, in space group P4/mmm, lies 1 meV per atom below the crystal, which counts as a tie, and has nearly the same volume.", "No lower state came from starting with parallel spins.", "Its electrons could fill whole bands, but these overlap the next by at least 1.44 eV."]}, "run_times": {"relaxation_and_ground_state": ["The learned potential PET-MAD, first guess at the structure, which DFT may not use (8 atoms): 13 s on 4 vCPUs (AMD EPYC).", "r²SCAN single point, 5 runs (8 atoms): from 11 s (288 k-points, light settings) to 26 s (840 k-points) on 4 vCPUs (Intel Xeon), summing to 85 s.", "r²SCAN relaxation, 2 runs (8 atoms): 5 s (378 k-points, 6 steps) and 10 s (840 k-points, 4 steps) on 16 vCPUs.", "r²SCAN single point with band energies (8 atoms, 420 k-points, bands at 366 k-points): 9 s on 16 vCPUs (Intel Xeon).", "Together these used 13 vCPU-minutes."]}}